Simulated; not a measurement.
{"formula": "YAu2Zn3", "space_group": "C2/m", "property": "relaxed structure and formation energy", "method": {"name": "r²SCAN", "program": "our DFT code", "known_error": "On alloys and other crystals with few anions or none in our tests, it missed measured formation enthalpies by 0.05 eV per atom and volumes by 1.5% on average. Its competing phases and elements may have used any of our builds. Put on one zero, their energies agreed within 0.13 meV per atom in nine of ten, but about one magnetic run in fifty ended in another state."}, "notes": ["A learned potential took the relaxation's first steps, and DFT finished it. No distortion of lower symmetry was looked for, except any that an order of spins or orbitals brings, so the crystal may be unstable against one.", "The values with spin–orbit coupling rest on a further run, with no atom moved. All the others leave it out. In our tests on six compounds, our DFT code and VASP differed by 0.01 eV per atom on average in the coupling's effect on the formation energy.", "The hull is built from a list of measured and predicted phases of these elements, in the same method. Most of those were relaxed by a learned potential and then loosely by DFT, which in a few left the potential's cell as it was.", "In our tests the cohesive energies of 22 transition metals missed by 0.4 eV per atom on average, and a compound carries its elements' errors in proportion.", "The states at the Fermi level are averaged over about 0.1 eV.", "A label such as Au1 counts that element's sites, in the structure's order.", "The formation energy is relative to hcp Y (ferromagnetic in r²SCAN, unlike the real metal; the moments lower that metal by about 40 meV per Y atom), fcc Au and hcp Zn."], "caution": "Some of these results are doubtful; see the notes after them.", "structure": {"cell": {"a": 13.858, "b": 4.176, "c": 8.473, "beta": 117.27}, "sites": [["Y", "4i", 0.1383, 0, 0.0179], ["Au", "4i", 0.2169, 0, 0.732], ["Au", "4i", 0.4532, 0, 0.8146], ["Zn", "4i", 0.0527, 0, 0.3894], ["Zn", "4i", 0.2966, 0, 0.4842], ["Zn", "4i", 0.4081, 0, 0.3107]], "relaxed_in": "r²SCAN", "before_relaxation": {"source": "a calculated one from the Alexandria database", "space_group": "C2/m", "cell": {"a": 14.07, "b": 4.219, "c": 8.581, "beta": 117.86}, "sites": [["Y", "4i", 0.1378, 0, 0.0156], ["Au", "4i", 0.2191, 0, 0.7372], ["Au", "4i", 0.4517, 0, 0.8135], ["Zn", "4i", 0.0535, 0, 0.3926], ["Zn", "4i", 0.2933, 0, 0.4771], ["Zn", "4i", 0.4062, 0, 0.3043]]}}, "values": {"formation_energy_eV_per_atom": -0.485, "energy_above_hull_meV_per_atom": 53, "cohesive_energy_eV_per_atom": 3.05, "band_gap_eV": 0.0, "states_at_fermi_level_per_eV_per_atom": 0.37, "unenhanced_sommerfeld_coefficient_mJ_per_K2_per_mol_of_atoms": 0.87, "density_g_per_cm3": 10.35, "volume_Å3_per_atom": 18.16, "magnetic_order": "none", "formation_energy_with_spin_orbit_eV_per_atom": -0.505, "band_gap_with_spin_orbit_eV": 0.0, "states_at_fermi_level_with_spin_orbit_per_eV_per_atom": 0.38, "dimensions_of_bonding": 3, "is_polar": false, "nearest_neighbours_Å": {"Zn–Zn": 2.53, "Au–Zn": 2.59, "Y–Au": 3.0}, "neighbours": {"Y": "7 Au at 3.00 to 3.14 Å and 5 Zn at 3.25 to 3.53 Å", "Au1": "6 Zn at 2.63 to 2.78 Å, 3 Y (2 at 3.00 and 1 at 3.08 Å) and 1 Au at 3.02 Å", "Au2": "4 Zn (1 at 2.59, 1 at 2.64 and 2 at 2.69 Å), 2 Au at 2.80 and 3.02 Å and 4 Y (2 at 3.10 and 2 at 3.14 Å)", "Zn1": "3 Au (2 at 2.69 and 1 at 2.75 Å), 8 Zn at 2.76 to 3.14 Å and 1 Y at 3.25 Å", "Zn2": "6 Zn at 2.53 to 3.09 Å, 4 Au (1 at 2.64, 2 at 2.73 and 1 at 2.78 Å) and 1 Y at 3.53 Å", "Zn3": "6 Zn at 2.58 to 3.14 Å, 3 Au (1 at 2.59 and 2 at 2.63 Å) and 3 Y (2 at 3.30 and 1 at 3.41 Å)"}, "shortest_distances_of_other_pairs_Å": {"Y–Y": 3.7}, "lowest_mixture_of_other_formulas": [{"formula": "YAu2Zn2", "space_group": "I4/mmm", "share_of_atoms": 0.714, "formation_energy_eV_per_atom": -0.598, "structure_is_from": "OQMD"}, {"formula": "YAu2Zn9", "space_group": "I4_1/amd", "share_of_atoms": 0.286, "formation_energy_eV_per_atom": -0.311, "structure_is_from": "Alexandria"}], "energy_above_that_mixture_meV_per_atom": 31}, "notes_on_the_results": {"notes": ["The crystal lies 53 meV per atom above another structure of this formula, one from OQMD in space group P6/mmm. That structure has a formation energy of −0.538 eV per atom and 17.8 Å³ per atom, and is listed with 6 atoms in its primitive cell. On its own mesh of k-points, that structure's gap is zero in r²SCAN.", "No lower state came from starting with parallel or opposed spins."]}, "run_times": {"relaxation_and_ground_state": ["The learned potential PET-MAD, first guess at the structure, which DFT may not use (12 atoms): 14 s on 4 vCPUs (AMD EPYC).", "Our DFT code, r²SCAN single point, 5 runs (12 atoms): from 26 s (189 k-points, light settings) to 50 s (200 k-points, light settings) on 4 vCPUs (Intel Xeon), summing to 3.4 min.", "Our DFT code, r²SCAN single point, 9 runs: from 13 s (12 atoms, 189 k-points, spin-polarised, light settings) to 64 s (24 atoms, 96 k-points, spin-polarised, light settings) on 16 vCPUs (Intel Xeon), summing to 5.2 min.", "Our DFT code, r²SCAN relaxation, 2 runs (12 atoms): 30 s (432 k-points, 4 steps) and 39 s (189 k-points, 6 steps) on 16 vCPUs (Intel Xeon).", "Our DFT code, r²SCAN single point with band energies (12 atoms, 200 k-points, bands at 264 k-points): 22 s on 16 vCPUs (Intel Xeon).", "Our DFT code, r²SCAN single point with density of states (12 atoms, 108 k-points, 864-point k-mesh for the density of states): 24 s on 16 vCPUs (Intel Xeon).", "Our DFT code, r²SCAN+SOC single point with density of states (12 atoms, 108 k-points, 864-point k-mesh for the density of states): 73 s on 16 vCPUs (Intel Xeon).", "Together these used 2.5 vCPU-hours."]}}